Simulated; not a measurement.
{"formula": "CrMn2Rh9", "space_group": "P4/mmm", "property": "plasma frequency and Fermi velocity", "method": {"name": "r²SCAN", "program": "The DFT code and BoltzTraP2 26.3.1", "known_error": "In our tests on 28 metals, its plasma frequencies missed the measured ones by 13% in the median and were mostly too high, most of all in the magnets Fe and FeSn, at 1.7 and 2.6 times the measured."}, "notes": ["BoltzTraP2 interpolated the bands from 767 irreducible k-points. The sums over the Fermi surface are at 300 K, without spin–orbit coupling. The plasma frequency is Drude's, unscreened. All electrons are taken to have one mean free path λ, which isn't calculated. Correlations that make electrons heavier are left out.", "These are the figures of the magnetic order that is given, and can change much with that order.", "The remaining notes are on the crystal's structure and ground state.", "r²SCAN puts the magnetic metals Cr, Fe and Co too low in energy beside many of their compounds, so one that has been made can seem unstable, most of all where that element is among its competing phases.", "r²SCAN can give a metal moments that are too large, or that the real one lacks, and can choose the wrong order."], "caution": "The crystal's structure or ground state is in some doubt; see the notes after the results.", "values": {"plasma_frequency_eV": 4.53, "rms_fermi_velocity_1e5_m_per_s": 3.48, "resistivity_times_mean_free_path_1e-16_ohm_m2": 9.17, "lowest_plasma_frequency_eV": 3.22, "highest_plasma_frequency_eV": 5.05, "resistivity_times_mean_free_path_along_best_axis_1e-16_ohm_m2": 7.45, "resistivity_times_mean_free_path_along_worst_axis_1e-16_ohm_m2": 17.0, "spin_polarisation_of_current_percent": -7}, "structure": {"cell": {"a": 3.787, "c": 11.418}, "sites": [["Cr", "1a", 0, 0, 0], ["Mn", "2g", 0, 0, 0.3331], ["Rh", "1c", 0.5, 0.5, 0], ["Rh", "2e", 0, 0.5, 0.5], ["Rh", "2h", 0.5, 0.5, 0.3324], ["Rh", "4i", 0, 0.5, 0.1635]], "relaxed_in": "r²SCAN", "starting_structure": "a calculated one from the Alexandria database"}, "ground_state": {"method": "r²SCAN", "program": "dft", "energy_above_hull_meV_per_atom": 5, "magnetic_order": "ferrimagnetic", "kind_of_order_is_decided_in_this_method": false}, "notes_on_the_results": {"notes": ["The plasma frequency is 5.05 eV in the ab plane and 3.22 along c, with a root mean square of 4.53.", "The resistivity times λ is 7.45 × 10⁻¹⁶ Ω m² in the ab plane and 17.0 along c, with a harmonic mean of 9.17.", "The mean plasma frequency is 3.08 eV for the majority spin and 3.32 eV for the minority spin, which add in squares. In these sums the two spins have 0.54 and 0.34 states per eV and atom, with root-mean-square velocities of 3.04 and 4.08 × 10⁵ m/s. With one relaxation time, the current's spin polarisation is 7%, in favour of the minority spin.", "The remaining notes are on the crystal's structure and ground state.", "The magnetic order is undecided, since most of the net moment is that of Cr spins, alone or in chains or layers, on which the other spins' couplings largely cancel, and no order was obtained that differs only in that these alternate.", "In its magnetic order, a distortion shifts atoms by up to 0.03 Å, which is averaged out in the structure that is given."]}, "run_times": {"this_property": ["r²SCAN single point with band energies, 9 runs (12 atoms, 588 k-points, spin-polarised): from 32 s (bands at 126 k-points) to 2.5 min (bands at 256 k-points) on 16 vCPUs, summing to 9.5 min.", "BoltzTraP2, band interpolation and Boltzmann transport, 4 runs (12 atoms, 32 bands): from 5 s (56 irreducible k-points) to 12 s (767 irreducible k-points) on 4 vCPUs (AMD EPYC), summing to 31 s.", "Together these used 2.6 vCPU-hours."]}}